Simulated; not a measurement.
{"formula": "ZnSnF4", "space_group": "P-1", "property": "orbital make-up of the electronic states", "method": {"name": "r²SCAN, with Löwdin's projections of the states", "program": "our DFT code", "known_error": "In our tests on 61 crystals, our DFT code and VASP agreed within 0.05 eV on a centre and 1 point on a share nine times in ten, but another choice of orbitals often changes a share by 10 to 60% of itself, and typically moves a centre by 0.1 eV, or by 0.3 for an early metal's d and 0.7 for a metal's p."}, "notes": ["Our DFT code projects the states on free atoms' orbitals, made orthogonal by Löwdin's method, and our own script averages over energy, so counts and shares are approximate.", "A shell's centre is the mean energy of the middle 80% of its filled states, over all its element's atoms, and its marks are the means around their 10% and 90% points. Its count includes its share of the bonds, so a formally empty shell has one too.", "What a shell has below the lowest energy that is counted, as in the 2s bands of N, O and F, is left out, so its count can be short.", "In our tests against measurement (in arXiv:1505.05245 and arXiv:2007.11150), r²SCAN put the d states of Zn and Cd 1.6 to 3.2 eV too high.", "Energies are from the valence-band top, and states are counted down to −12 eV, or −17 for Zn 3d and Sn 5s. A shell may have gaps between its marks, so its centre is a mean and needn't be a level. Weight in a distant band can pull a mark far out, and the centre too.", "The shares of the highest filled and the lowest empty state are means over any states that are degenerate with them. Those within 0.3 eV can differ, since a flatter band nearby can outweigh that state.", "The rest of the states lies in shells that aren't named, such as most elements' outer s, or in no orbital, as between the atoms. Most metals' empty p shells aren't projected on, so their neighbours' counts and shares take in part of that weight.", "These states are calculated without spin–orbit coupling, which would split Sn 5p.", "The remaining notes are on the crystal's structure and ground state.", "The gap of a halide in r²SCAN is typically 25 to 35% too narrow, by our tests."], "structure": {"cell": {"a": 5.021, "b": 5.444, "c": 6.663, "alpha": 72.8, "beta": 70.86, "gamma": 89.57}, "sites": [["Zn", "1a", 0, 0, 0], ["Zn", "1e", 0.5, 0.5, 0], ["Sn", "2i", 0.2309, 0.7327, 0.5659], ["F", "2i", 0.0203, 0.9731, 0.3089], ["F", "2i", 0.1816, 0.4533, 0.3058], ["F", "2i", 0.236, 0.3486, 0.88], ["F", "2i", 0.3481, 0.829, 0.8787]], "relaxed_in": "r²SCAN", "starting_structure": "a calculated one from the Alexandria database"}, "values": {"filled_shells": {"Zn 3d": {"electrons_per_atom": 10.0, "centre_eV": -4.33, "lower_mark_eV": -5.9, "upper_mark_eV": -2.3}, "Sn 5s": {"electrons_per_atom": 1.7, "centre_eV": -3.42, "lower_mark_eV": -7.5, "upper_mark_eV": -0.4}, "Sn 5p": {"electrons_per_atom": 0.8, "centre_eV": -3.92, "lower_mark_eV": -6.2, "upper_mark_eV": -0.7}, "F 2p": {"electrons_per_atom": 5.7, "centre_eV": -4.21, "lower_mark_eV": -6.4, "upper_mark_eV": -2.3}}, "shares_within_0.3_eV_of_the_valence_band_top_percent": {"Sn 5s": 56, "F 2p": 31, "Sn 5p": 10, "Zn 3d": 1, "the rest": 1}, "shares_within_0.3_eV_of_the_conduction_band_bottom_percent": {"Sn 5p": 59, "F 2p": 7, "the rest": 34}, "shares_of_the_highest_filled_state_percent": {"Sn 5s": 57, "F 2p": 31, "Sn 5p": 8, "Zn 3d": 2, "the rest": 2}, "shares_of_the_lowest_empty_state_percent": {"Sn 5p": 58, "F 2p": 5, "the rest": 36}}, "ground_state": {"method": "r²SCAN", "program": "our DFT code", "energy_above_hull_meV_per_atom": 17, "magnetic_order": "none"}, "run_times": {"this_property": ["Our DFT code, r²SCAN single point with density of states (12 atoms, 150 k-points, 1,320-point k-mesh for the density of states): 34 s on 16 vCPUs (AMD EPYC)."]}}